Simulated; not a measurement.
{"material": "amorphous SiO₂/largely crystalline HfO₂ with an oxide layer of 75% Dy and 25% Na", "family": "dipole layers between amorphous silica and largely crystalline hafnia", "design": {"dopant": "Na", "codopant": "Dy", "share": 75}, "added_cations_1e14_per_cm2": {"Dy": 5.44, "Na": 1.81}, "method": "Learned potentials made this structure. NEP89 quenched the two films, and PET-MAD relaxed them, and then, with every mass set to 25 u, melted the middle of the stack at 5000 K, held it at 3200 K for 4.5 ps, cooled it to 1400 K in 9 ps and then to 100 K, and relaxed it. r²SCAN in our DFT code at 500 eV (PAW, Γ point, dipole correction) then relaxed it for up to 12 steps, towards 0.12 eV/Å. Atoms tagged 0 stayed where the potentials put them, and those tagged 2 moved as one body. The undoped stacks' and crystalline oxides' values were calculated beforehand in our DFT code, with the same PAW files. A threshold shift is the vacuum step of a blank, which is the same stack with a layer of HfO₂, less this stack's. The learned potential is poor for open 4f shells, so it melted Y in place of Dy, and only the DFT relaxation tells the two apart. There Dy is trivalent, with its 4f electrons held in the core, so their levels are left out of the gap.", "check_against_measurements": "This method missed its check: for six elements, differences between mean shifts were 0.32 V off, where 0.25 was allowed and predicting no change gives 0.44. That supports a large change's direction, and not its size. The other quantities are unchecked. Measured with Dy alone, in other stacks: about −0.25 V from a 1 nm cap, of which an unknown share reached the interface (Van Elshocht et al., Journal of Vacuum Science and Technology B 27, 209, 2009). No measured shift was compared for Na.", "limits": "There is no silicon channel, gate metal or fixed charge, and the layer was put at the interface by hand. The potentials have no explicit long-range electrostatics. PET-MAD's energies favour large dipoles more than r²SCAN's do, so it probably exaggerates differences between layers. The slab's free faces can set its gap. The melt's height is fixed by an assumed volume for each oxide, which the added thickness mostly repeats.", "note": "This is one small glass. Its step scatters from glass to glass by 0.6 to 1.2 V, depending on the layer, so only the mean of many is a prediction. A state's shares are as our DFT code divides it among the atoms, and another division would give other shares.", "caution": "Some of these results are doubtful; see the notes after them.", "zero_of_the_shifts": "The blank only adds HfO₂ to HfO₂, which should shift nothing, yet its vacuum step lies 0.26 ± 0.05 V from that of the stack with no layer, for an unknown cause. So the zero of these shifts is unsure by about that much, and those from the blank were mostly more negative than the measured ones.", "threshold_shift_of_all_cells_V": {"mean": -0.84, "standard_error": 0.089, "cells": 127, "mean_from_the_stack_with_no_layer": -0.579}, "r2SCAN": {"vacuum_step_hafnia_less_silica_eV": -0.092, "slab_gap_eV": 3.966, "highest_filled_state_shares": {"O": 0.94, "Si": 0.0, "Hf": 0.05, "Na": 0.0, "Dy": 0.01}, "lowest_empty_state_shares": {"O": 0.64, "Si": 0.15, "Hf": 0.06, "Na": 0.04, "Dy": 0.11}, "threshold_shift_V": -1.492, "largest_force_left_eV_per_angstrom": 0.562, "dopants": {"Dy": {"effective_coordination_number": 5.15, "oxygen_bond_angstrom": 2.241, "share_of_its_oxygens_on_Si": 0.56, "share_of_its_oxygens_on_Hf": 0.52}, "Na": {"effective_coordination_number": 5.04, "oxygen_bond_angstrom": 2.474, "share_of_its_oxygens_on_Si": 0.54, "share_of_its_oxygens_on_Hf": 0.62}}, "Si_O_Si_bridges": 42, "oxygens_on_one_Si": 13, "O_O_bonds": 0}, "structure_from_the_learned_potentials": {"cell_angstrom": [10.5, 10.5, 29.0], "elements": "O O Si O O O O Si O O O Si O O O Si O Si Si O O O O O O O Si O Si Si O O O Si O O Si O Si O Si O O O O Si O O Si O Si O O O O Si O O Si O O Si Si O O Si Si O Si Si O O O Hf O Hf O Hf Hf Hf Hf Hf O O O O O Hf O O O O O O O Hf O Hf O Hf O Hf O O Hf O Hf O Hf O O O Hf O O O O Hf O O O O O Hf O Hf Hf O O O Hf O Hf O O O O Hf O Hf O O O O Na O Dy Dy O O Dy Dy O O O O Dy Dy O O Na O", "tags": "011101100111100111110100110110010101000001100110000011000111101100001101111222121222221211121211222122211122121111222122121211211211111122222121111111111111111111", "positions_angstrom": [[8.967, 6.445, 8.355], [10.294, 10.391, 12.946], [3.623, 1.69, 13.441], [5.028, 6.649, 10.02], [9.405, 0.626, 8.241], [7.479, 1.528, 13.089], [9.585, 4.439, 10.514], [9.169, 3.607, 6.486], [5.308, 5.463, 5.528], [0.557, 0.202, 15.93], [7.597, 9.12, 12.76], [7.707, 7.633, 12.207], [3.985, 8.258, 11.902], [7.286, 8.563, 8.119], [1.901, 3.538, 7.768], [0.746, 0.504, 11.846], [8.438, 0.464, 10.664], [2.061, 4.364, 9.114], [9.572, 10.419, 9.646], [2.893, 9.371, 9.794], [4.008, 9.13, 7.608], [3.651, 4.676, 9.29], [6.119, 5.39, 7.96], [0.86, 5.498, 9.029], [2.221, 10.311, 12.072], [5.883, 0.002, 11.414], [3.455, 10.267, 8.604], [6.1, 4.307, 13.261], [2.601, 8.917, 11.306], [6.698, 5.622, 6.408], [3.082, 10.198, 5.446], [0.494, 0.29, 10.27], [2.336, 0.606, 7.78], [7.217, 0.974, 11.574], [7.866, 4.524, 6.061], [2.163, 1.438, 14.149], [9.377, 0.523, 6.615], [7.292, 7.122, 6.053], [1.704, 3.716, 6.166], [3.676, 7.601, 5.313], [1.979, 0.696, 6.185], [1.448, 7.839, 11.478], [6.237, 6.907, 12.337], [3.804, 6.419, 7.492], [4.608, 0.813, 9.126], [4.557, 4.672, 13.579], [6.376, 2.205, 10.715], [8.884, 2.026, 6.162], [8.414, 7.812, 9.03], [9.402, 3.874, 8.072], [4.685, 5.792, 8.683], [0.396, 0.261, 6.037], [1.626, 3.428, 10.336], [3.782, 3.288, 13.766], [2.661, 4.949, 5.603], [9.754, 5.168, 8.976], [0.123, 4.007, 5.804], [8.817, 6.788, 13.096], [9.623, 9.976, 16.271], [4.013, 5.635, 12.356], [7.963, 7.41, 10.563], [7.172, 8.71, 6.485], [0.409, 3.694, 11.369], [3.928, 1.699, 11.785], [8.358, 9.813, 6.116], [4.127, 9.036, 5.992], [3.829, 6.07, 5.91], [2.122, 2.226, 5.609], [4.789, 6.885, 11.63], [5.022, 1.212, 10.685], [5.762, 9.239, 5.819], [9.614, 8.84, 9.302], [8.961, 5.209, 17.626], [7.279, 3.617, 17.737], [0.424, 4.522, 20.009], [3.862, 9.515, 22.153], [0.36, 5.634, 23.633], [2.109, 1.679, 23.256], [7.338, 3.264, 14.489], [7.358, 4.271, 22.163], [5.856, 6.144, 19.594], [2.11, 6.931, 23.261], [9.1, 5.682, 21.681], [7.362, 8.079, 23.687], [9.098, 0.431, 21.67], [0.36, 8.077, 23.683], [3.93, 9.671, 20.017], [0.36, 4.268, 22.158], [9.36, 10.208, 17.864], [0.239, 6.95, 19.67], [3.786, 1.776, 19.878], [5.613, 8.401, 21.872], [2.479, 4.714, 17.675], [2.109, 5.68, 21.677], [2.051, 7.184, 17.873], [2.505, 6.114, 16.203], [7.357, 2.826, 23.685], [7.359, 9.517, 22.153], [9.106, 3.155, 21.869], [9.104, 5.731, 19.6], [9.109, 8.401, 21.869], [0.359, 9.516, 22.154], [7.354, 0.384, 23.627], [0.364, 9.825, 20.071], [5.699, 6.563, 16.236], [2.184, 9.782, 17.995], [9.106, 1.681, 23.255], [5.608, 3.155, 21.871], [2.043, 5.799, 19.559], [5.611, 5.683, 21.679], [5.484, 4.916, 17.886], [0.876, 6.3, 15.118], [2.101, 0.688, 19.549], [3.676, 4.446, 20.044], [3.861, 0.381, 23.626], [2.111, 3.152, 21.866], [0.36, 2.824, 23.678], [9.213, 0.818, 19.543], [5.607, 0.432, 21.667], [3.86, 8.076, 23.683], [7.33, 10.39, 19.89], [2.11, 8.402, 21.869], [7.305, 4.51, 19.89], [5.611, 6.93, 23.266], [5.703, 7.506, 18.005], [5.477, 0.535, 19.427], [5.608, 1.677, 23.256], [7.625, 7.054, 19.698], [2.692, 1.983, 17.568], [0.352, 0.384, 23.626], [3.86, 8.448, 18.283], [8.622, 2.407, 18.505], [3.982, 3.272, 18.484], [4.608, 0.709, 14.326], [7.11, 5.059, 15.742], [6.932, 7.823, 15.389], [7.357, 5.634, 23.643], [9.109, 6.932, 23.265], [3.857, 2.824, 23.685], [3.86, 4.268, 22.16], [2.107, 0.429, 21.673], [3.866, 6.963, 19.704], [3.86, 5.634, 23.635], [0.519, 1.779, 19.516], [0.318, 3.339, 18.013], [3.861, 7.652, 16.208], [6.695, 9.979, 14.463], [10.333, 1.559, 14.304], [6.822, 2.448, 16.131], [9.752, 8.34, 16.261], [2.887, 0.446, 16.153], [0.501, 6.703, 12.948], [0.308, 2.17, 12.037], [4.824, 10.208, 17.645], [4.243, 5.454, 15.018], [5.814, 2.376, 18.562], [8.915, 6.368, 15.605], [0.349, 8.55, 18.341], [8.566, 0.188, 15.301], [0.759, 4.699, 12.527], [7.129, 4.412, 11.141], [9.243, 3.495, 14.612]]}, "structure_after_r2SCAN": {"cell_angstrom": [10.5, 10.5, 29.0], "elements": "O O Si O O O O Si O O O Si O O O Si O Si Si O O O O O O O Si O Si Si O O O Si O O Si O Si O Si O O O O Si O O Si O Si O O O O Si O O Si O O Si Si O O Si Si O Si Si O O O Hf O Hf O Hf Hf Hf Hf Hf O O O O O Hf O O O O O O O Hf O Hf O Hf O Hf O O Hf O Hf O Hf O O O Hf O O O O Hf O O O O O Hf O Hf Hf O O O Hf O Hf O O O O Hf O Hf O O O O Na O Dy Dy O O Dy Dy O O O O Dy Dy O O Na O", "tags": "011101100111100111110100110110010101000001100110000011000111101100001101111222121222221211121211222122211122121111222122121211211211111122222121111111111111111111", "positions_angstrom": [[8.967, 6.445, 8.355], [10.002, 10.462, 12.872], [3.162, 1.824, 13.105], [4.941, 6.752, 9.935], [9.405, 0.626, 8.241], [7.684, 2.275, 12.693], [9.516, 4.552, 10.503], [9.169, 3.607, 6.486], [5.308, 5.463, 5.528], [-0.066, 0.488, 15.584], [7.313, 9.106, 12.455], [7.482, 7.601, 12.066], [3.986, 8.375, 11.858], [7.286, 8.563, 8.119], [1.901, 3.538, 7.768], [0.696, 0.592, 12.028], [8.31, 0.704, 10.513], [2.054, 4.36, 9.126], [9.558, 10.524, 9.714], [2.848, 9.427, 9.787], [4.008, 9.13, 7.608], [3.658, 4.66, 9.284], [6.119, 5.39, 7.96], [0.86, 5.498, 9.029], [2.093, 10.168, 12.152], [5.881, 0.513, 11.639], [3.455, 10.267, 8.604], [5.527, 4.21, 12.935], [2.524, 8.898, 11.263], [6.698, 5.622, 6.408], [3.082, 10.198, 5.446], [0.464, 0.34, 10.395], [2.336, 0.606, 7.78], [7.218, 1.483, 11.37], [7.866, 4.524, 6.061], [1.581, 1.475, 13.508], [9.377, 0.523, 6.615], [7.292, 7.122, 6.053], [1.704, 3.716, 6.166], [3.676, 7.601, 5.313], [1.979, 0.696, 6.185], [1.467, 7.722, 11.288], [6.067, 6.762, 12.223], [3.804, 6.419, 7.492], [4.608, 0.813, 9.126], [4.05, 4.72, 13.316], [6.209, 2.477, 10.431], [8.884, 2.026, 6.162], [8.414, 7.812, 9.03], [9.402, 3.874, 8.072], [4.685, 5.792, 8.683], [0.396, 0.261, 6.037], [1.552, 3.449, 10.341], [3.143, 3.411, 13.476], [2.661, 4.949, 5.603], [9.754, 5.168, 8.976], [0.123, 4.007, 5.804], [8.565, 6.769, 12.966], [9.029, 10.155, 15.827], [3.648, 5.764, 12.11], [7.824, 7.266, 10.464], [7.172, 8.71, 6.485], [0.297, 3.741, 11.333], [3.635, 1.812, 11.498], [8.358, 9.813, 6.116], [4.127, 9.036, 5.992], [3.829, 6.07, 5.91], [2.122, 2.226, 5.609], [4.621, 6.928, 11.531], [4.925, 1.423, 10.614], [5.762, 9.239, 5.819], [9.501, 8.905, 9.479], [8.392, 5.326, 17.295], [6.777, 3.761, 17.547], [-0.117, 4.721, 19.615], [3.318, 9.703, 21.753], [-0.184, 5.822, 23.233], [1.565, 1.866, 22.857], [6.994, 3.733, 14.26], [6.813, 4.459, 21.763], [5.282, 6.315, 19.204], [1.566, 7.118, 22.861], [8.556, 5.869, 21.282], [6.818, 8.266, 23.288], [8.554, 0.618, 21.27], [-0.184, 8.264, 23.284], [3.373, 9.85, 19.62], [-0.185, 4.456, 21.759], [8.733, 10.323, 17.429], [-0.311, 7.153, 19.204], [3.219, 1.956, 19.447], [5.068, 8.588, 21.473], [1.946, 4.865, 17.334], [1.564, 5.868, 21.278], [1.558, 7.35, 17.493], [2.058, 6.244, 15.883], [6.813, 3.014, 23.286], [6.815, 9.705, 21.754], [8.562, 3.342, 21.47], [8.567, 5.97, 19.238], [8.565, 8.588, 21.47], [-0.186, 9.704, 21.755], [6.81, 0.572, 23.228], [-0.179, 9.969, 19.638], [5.197, 6.851, 15.829], [1.651, 9.96, 17.565], [8.561, 1.868, 22.856], [5.064, 3.342, 21.472], [1.504, 5.974, 19.173], [5.067, 5.87, 21.28], [4.986, 5.093, 17.483], [0.443, 6.442, 14.838], [1.557, 0.842, 19.162], [3.176, 4.637, 19.642], [3.317, 0.569, 23.226], [1.567, 3.339, 21.467], [-0.184, 3.012, 23.279], [8.683, 0.893, 19.154], [5.063, 0.619, 21.268], [3.316, 8.263, 23.284], [6.78, 10.534, 19.506], [1.566, 8.589, 21.469], [6.763, 4.682, 19.529], [5.067, 7.118, 22.866], [5.17, 7.706, 17.632], [4.933, 0.698, 19.034], [5.063, 1.864, 22.856], [7.045, 7.23, 19.331], [2.214, 2.194, 17.051], [-0.193, 0.571, 23.226], [3.334, 8.634, 17.895], [8.089, 2.524, 18.226], [3.45, 3.444, 18.077], [4.081, 0.903, 14.079], [6.635, 5.491, 15.189], [6.231, 8.201, 14.952], [6.812, 5.822, 23.244], [8.564, 7.119, 22.866], [3.312, 3.011, 23.286], [3.316, 4.455, 21.76], [1.562, 0.616, 21.274], [3.325, 7.159, 19.329], [3.315, 5.821, 23.235], [-0.011, 1.912, 19.049], [-0.244, 3.499, 17.579], [3.334, 7.846, 15.795], [6.118, 10.07, 13.973], [9.617, 1.838, 13.986], [6.418, 2.795, 15.781], [9.215, 8.524, 15.771], [2.306, 0.599, 15.748], [0.238, 6.726, 12.667], [-0.059, 2.256, 11.878], [4.271, 10.396, 17.263], [3.774, 5.551, 14.722], [5.283, 2.524, 18.193], [8.656, 6.361, 15.294], [-0.163, 8.74, 17.848], [7.949, 0.393, 14.881], [0.704, 4.722, 12.498], [6.937, 4.733, 11.055], [8.918, 4.004, 14.578]]}, "notes_on_the_results": {"known_limit": "Where our DFT code holds a lanthanide's 4f shell in the core, it uses pslibrary's PAW files with an added f projector. That projector was set by agreement with VASP, so a repeat in VASP isn't wholly independent. "}, "run_times": ["melt and quench of 2 cells with the learned potential PET-MAD, 64 runs (162 atoms): 2,286 to 7,151 s each on 4 vCPUs (AMD EPYC, Intel Xeon).", "r²SCAN relaxation in our DFT code, 127 runs (162 atoms): 120 to 1,140 s each on 16 vCPUs (AMD EPYC, Intel Xeon).", "HSE06 single point in our DFT code, 4 runs (162 atoms): 818 to 1,476 s each on 16 vCPUs (Intel Xeon)."]}